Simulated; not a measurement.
{"formula": "Y2GaSe", "space_group": "Cmcm", "property": "electric field gradients and quadrupole couplings", "method": {"name": "r²SCAN", "program": "dft", "known_error": "In our tests on 74 crystals, 83 quadrupole couplings of various elements lay typically 10% from the measured ones, and within 25% four times in five, though small ones can be far off."}, "notes": ["The gradients are for atoms at rest. Vzz is the tensor's principal value of largest size. A coupling is the size of eQVzz/h, for the isotope's tabulated quadrupole moment Q (Stone, IAEA, INDC(NDS)-0833, 2021). A site's number counts its element's sites in the structure's order."], "caution": "Some of these results are doubtful; see the notes after them.", "values": {"sites": {"Y1": {"Vzz_1e21_V_per_m2": -2.23, "asymmetry": 0.95}, "Y2": {"Vzz_1e21_V_per_m2": -4.43, "asymmetry": 0.08}, "Ga": {"Vzz_1e21_V_per_m2": -4.87, "asymmetry": 0.5, "Vzz_axis": "along a", "isotope": "69Ga", "quadrupole_coupling_size_MHz": 20.1, "highest_NQR_line_MHz": 10.5}, "Se": {"Vzz_1e21_V_per_m2": -4.52, "asymmetry": 0.42}}}, "structure": {"cell": {"a": 4.238, "b": 22.294, "c": 4.04}, "sites": [["Y", "4c", 0, 0.0654, 0.25], ["Y", "4c", 0, 0.3224, 0.25], ["Ga", "4c", 0, 0.461, 0.25], ["Se", "4c", 0, 0.1926, 0.25]], "relaxed_in": "r²SCAN", "starting_structure": "a calculated one from the Alexandria database"}, "ground_state": {"method": "r²SCAN", "program": "dft", "energy_above_hull_meV_per_atom": 0, "magnetic_order": "none"}, "notes_on_the_results": {"notes": ["By Löwdin's projections, Ga's p orbital along the axis of Vzz holds 0.95 electrons, and the two across it 0.81 each on average. These counts move charge from anions to cations, so they compare only between sites with like neighbours, and to about 0.03 electron. In our tests an imbalance of under 0.2 electron followed the gradient poorly.", "At Y1, Y2 and Se, a coarser mesh of k-points may change the gradient by up to a quarter, or by 0.04 × 10²¹ V/m² where it is small.", "Where the asymmetry is near 1, Vzz's sign and axis say little."]}, "run_times": {"this_property": ["r²SCAN single point with electric field gradients, 2 runs (8 atoms): 11 s (990 k-points) and 21 s (2,080 k-points) on 16 vCPUs (AMD EPYC).", "r²SCAN single point (8 atoms, 480 k-points): 34 s on 4 vCPUs (AMD EPYC).", "Together these used 11 vCPU-minutes."]}}